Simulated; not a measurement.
{"material": "amorphous Ta₉₀Pb₁₀ oxide", "family": "optical oxide films and glasses", "design": {"base": "Ta", "second": "Pb", "second_percent": 10, "third": null, "third_percent": 0, "fourth": null, "fourth_percent": 0}, "nominal_atomic_percent": {"O": 70.15, "Pb": 2.99, "Ta": 26.87}, "method": "One cell of this glass, which learned potentials quenched from the melt and DFT then relaxed. One cell's values scatter about the glass's. Springs kept the hot anions from pairing. So fast a quench leaves more disorder than a real glass has, and the composition may really crystallise or unmix. VASP then calculated the cells in r²SCAN+rVV10 at one k-point, without spin. A cell counts as relaxed if no force is over 0.15 eV/Å. A learned potential proposes how the ions follow a strain or a field, and directions in which it slides are pinned. That can leave one cell's modulus a fifth too high. The moduli are Voigt's averages, an upper bound. Neighbours are counted within 1.32 times the cation's usual distance to its three nearest anions, and their means are over the cations. The mean bond length averages each kind of bond's median. The formation energy is from the elements' crystals and molecules, whose runs had their own cutoff and k-meshes, with no correction. The electrons' responses are plain r²SCAN's. The spectrum is of independent electrons on a finer mesh, with the empty bands raised by HSE06's shift. Tauc's line is fitted where α is 30,000 to 200,000 per cm, and no gap is given where it ends well below the cells' lowest transitions. The index is at 633 nm, from ε∞ in a finite field, with that spectrum's dispersion.", "check_against_measurements": {"summary": "Against measurements on dense films and bulk glasses of oxides and oxynitrides, this method's mean error, and its root-mean-square error in a change, were: density 1% low and 5% (45 cases); Young's modulus 18% low and 21% (29 cases); index 1% high and 3% (34 cases); dielectric constant κ 3% low and 37% (76 cases); Tauc gap 13% low and 23% (31 cases, and 1 with no value). Over amorphous materials of all sorts, they were 1% high and 2% for 50 bond lengths, and 1% high and 13% for 53 coordination numbers. No formation energy or thermal conductivity was compared.", "properties": {"density": {"bar": "met", "least_change_taken_as_resolved": "12%"}, "Young's modulus": {"bar": "missed, with an error in a change of 21% (23% among films), against a bar of 11% and 64% for predicting no change", "least_change_taken_as_resolved": "26%"}, "refractive index": {"bar": "missed, with an error in a change of 4.1% among films, against a bar of 3.5% and 19% for predicting no change", "least_change_taken_as_resolved": "7%"}, "dielectric constant κ": {"bar": "missed, with an error in a change of 37% (45% among films), against a bar of 15% and 90% for predicting no change", "least_change_taken_as_resolved": "57%"}, "Tauc gap": {"bar": "missed, with an error in a change of 23%, against a bar of 9% and 39% for predicting no change", "least_change_taken_as_resolved": "26%"}, "mean bond length": {"bar": "missed, with an error in a change of 2.7% among films, against a bar of 2% and 22% for predicting no change", "least_change_taken_as_resolved": "4%"}, "mean coordination number": {"bar": "missed, with an error in a change of 13% (15% among films), against a bar of 10% and 69% for predicting no change", "least_change_taken_as_resolved": "17%"}}}, "atoms_in_the_cell": {"O": 68, "Pb": 3, "Ta": 26}, "density_g_per_cm3": 7.622, "youngs_modulus_gpa": 89.083, "mean_coordination": 5.724, "mean_bond_length_angstrom": 2.031, "formation_energy_ev_per_atom": -2.905, "static_dielectric_constant": 19.905, "refractive_index": 2.134, "tauc_gap_ev": 4.439, "bulk_modulus_gpa": 63.231, "shear_modulus_gpa": 35.205, "electronic_dielectric_constant": 4.353, "hse06_gap_between_levels_at_gamma_ev": 4.087, "failures": [], "structure_from_the_learned_potential": {"cubic_cell_side_angstrom": 11.253, "positions_angstrom": {"O": [[7.888, 2.966, 9.359], [1.8, 5.501, 2.658], [0.022, 7.48, 2.868], [3.353, 0.544, 5.59], [4.167, 0.688, 0.582], [10.277, 1.086, 1.71], [9.507, 11.052, 8.543], [2.842, 4.913, 4.788], [2.559, 2.404, 3.155], [2.092, 6.43, 11.089], [7.02, 7.123, 10.84], [9.405, 5.644, 7.123], [3.675, 9.131, 6.829], [10.109, 9.875, 3.574], [1.72, 8.35, 8.44], [9.481, 2.476, 3.797], [3.206, 3.277, 0.595], [1.703, 6.713, 5.833], [0.651, 4.088, 11.041], [7.751, 8.738, 4.105], [7.264, 10.046, 11.195], [10.79, 1.918, 10.393], [6.583, 6.322, 3.542], [1.034, 9.116, 0.796], [4.545, 4.02, 2.957], [4.917, 10.626, 9.158], [6.226, 1.552, 4.938], [5.069, 6.266, 1.355], [5.14, 9.571, 4.045], [10.723, 6.766, 0.245], [0.034, 4.805, 4.684], [7.243, 3.796, 3.493], [2.582, 4.113, 8.979], [7.903, 3.511, 6.299], [4.646, 0.763, 3.099], [2.739, 7.783, 2.262], [11.029, 7.939, 6.675], [9.86, 2.905, 7.822], [4.353, 5.592, 10.161], [5.304, 3.223, 9.794], [7.166, 4.791, 0.58], [6.552, 4.979, 8.049], [6.205, 7.949, 6.358], [5.05, 7.893, 9.066], [8.088, 0.128, 2.573], [6.734, 1.043, 11.041], [0.892, 1.325, 7.735], [9.644, 10.683, 11.105], [2.07, 8.704, 4.53], [8.675, 7.418, 1.727], [0.435, 0.8, 4.408], [4.023, 3.496, 7.073], [4.781, 9.038, 0.28], [9.507, 6.841, 4.697], [1.645, 2.938, 5.686], [5.865, 2.849, 1.388], [0.683, 5.056, 7.318], [9.286, 8.02, 9.946], [9.598, 4.711, 1.021], [4.324, 7.026, 4.429], [3.675, 5.926, 7.491], [8.94, 5.345, 9.663], [8.744, 0.643, 5.166], [0.288, 3.259, 2.324], [8.588, 2.414, 0.578], [6.037, 10.595, 6.375], [1.093, 10.439, 6.435], [7.266, 9.47, 8.455]], "Pb": [[0.211, 6.843, 9.133], [2.377, 10.0, 2.553], [8.433, 9.899, 6.246]], "Ta": [[6.059, 7.917, 4.508], [10.518, 3.122, 0.79], [6.798, 3.058, 10.924], [9.925, 0.586, 3.569], [10.795, 6.156, 5.99], [5.051, 0.078, 4.876], [4.092, 2.267, 2.037], [1.721, 8.687, 6.646], [2.445, 4.568, 10.751], [5.319, 10.784, 10.941], [2.576, 6.885, 3.991], [1.425, 3.918, 3.702], [6.077, 4.879, 2.36], [1.038, 7.37, 1.21], [7.836, 2.548, 4.745], [5.212, 7.199, 10.956], [9.476, 8.059, 3.284], [5.312, 9.162, 7.748], [8.586, 9.68, 9.779], [8.441, 0.483, 0.819], [1.548, 1.02, 5.913], [8.835, 6.269, 0.063], [4.751, 4.563, 8.444], [2.457, 4.727, 6.681], [8.37, 4.3, 8.05], [10.528, 1.439, 8.656]]}}, "structure_relaxed_by_dft": {"cubic_cell_side_angstrom": 11.18, "positions_angstrom": {"O": [[7.82, 2.901, 9.213], [1.846, 5.474, 2.594], [0.088, 7.376, 2.959], [3.377, 0.542, 5.563], [4.091, 0.672, 0.571], [10.218, 1.094, 1.691], [9.471, 10.965, 8.505], [2.83, 4.923, 4.742], [2.531, 2.307, 3.151], [2.107, 6.428, 11.016], [6.951, 7.105, 10.822], [9.371, 5.73, 7.144], [3.57, 9.042, 6.848], [10.103, 9.797, 3.529], [1.443, 8.301, 8.347], [9.5, 2.488, 3.746], [3.125, 3.245, 0.6], [1.646, 6.665, 5.806], [0.601, 4.127, 10.931], [7.776, 8.677, 4.171], [7.212, 9.988, 11.174], [10.731, 1.919, 10.32], [6.55, 6.269, 3.506], [0.961, 9.072, 0.838], [4.503, 3.937, 2.999], [4.826, 10.547, 9.095], [6.289, 1.509, 4.918], [4.964, 6.179, 1.37], [5.2, 9.499, 4.013], [10.66, 6.691, 0.294], [0.029, 4.751, 4.591], [7.228, 3.747, 3.411], [2.525, 4.084, 8.873], [7.911, 3.605, 6.199], [4.67, 0.737, 3.066], [2.752, 7.786, 2.238], [10.849, 8.01, 6.263], [9.835, 2.907, 7.734], [4.307, 5.514, 10.102], [5.246, 3.169, 9.681], [7.104, 4.774, 0.539], [6.544, 4.985, 8.005], [6.16, 7.851, 6.373], [4.982, 7.816, 9.044], [8.033, 0.183, 2.628], [6.666, 1.04, 10.968], [0.975, 1.377, 7.715], [9.59, 10.592, 11.075], [2.069, 8.695, 4.509], [8.637, 7.423, 1.733], [0.503, 0.817, 4.35], [4.017, 3.473, 6.994], [4.712, 8.976, 0.31], [9.326, 6.574, 4.576], [1.656, 2.953, 5.62], [5.78, 2.875, 1.325], [0.635, 4.987, 7.225], [9.236, 7.918, 9.904], [9.507, 4.692, 1.111], [4.297, 7.022, 4.445], [3.656, 5.916, 7.44], [8.919, 5.255, 9.654], [8.815, 0.673, 5.19], [0.364, 3.233, 2.257], [8.518, 2.404, 0.543], [5.974, 10.512, 6.395], [1.007, 10.434, 6.395], [7.187, 9.39, 8.472]], "Pb": [[0.139, 6.639, 9.127], [2.302, 10.022, 2.518], [8.466, 9.839, 6.272]], "Ta": [[6.058, 7.835, 4.51], [10.442, 3.118, 0.785], [6.759, 3.035, 10.802], [9.919, 0.563, 3.555], [10.709, 6.133, 5.869], [5.082, 0.073, 4.841], [4.045, 2.227, 2.019], [1.616, 8.669, 6.566], [2.43, 4.55, 10.656], [5.264, 10.706, 10.871], [2.557, 6.875, 3.954], [1.456, 3.89, 3.67], [6.012, 4.812, 2.332], [1.04, 7.313, 1.238], [7.868, 2.56, 4.694], [5.126, 7.149, 10.911], [9.436, 7.959, 3.315], [5.245, 9.086, 7.701], [8.545, 9.598, 9.746], [8.367, 0.474, 0.844], [1.586, 1.035, 5.884], [8.741, 6.22, 0.104], [4.743, 4.541, 8.362], [2.426, 4.705, 6.647], [8.367, 4.296, 7.979], [10.5, 1.433, 8.586]]}}, "run_times": ["melt and quench on the learned potential PET-MAD-S 1.6 (with VASP's single points, to correct its pressure), 6 runs (97 to 104 atoms): 4,059 to 12,273 s each on 4 vCPUs (AMD EPYC, Intel Xeon).", "r²SCAN+rVV10 relaxation in VASP, 6 runs (97 to 104 atoms): 408 to 1,524 s each on 16 vCPUs (AMD EPYC, Intel Xeon).", "r²SCAN response to a field in VASP, 4 runs (97 atoms): 2,048 to 4,101 s each on 16 vCPUs (AMD EPYC, Intel Xeon).", "r²SCAN+rVV10 force constants in VASP, 4 runs (97 atoms): 886 to 1,241 s each on 16 vCPUs (AMD EPYC).", "r²SCAN+rVV10 elastic constants in VASP, 6 runs (97 to 104 atoms): 1,215 to 1,463 s each on 16 vCPUs (AMD EPYC, Intel Xeon).", "HSE06 levels in VASP, 4 runs (97 atoms): 246 to 427 s each on 16 vCPUs (AMD EPYC).", "r²SCAN optical spectrum in VASP, 4 runs (97 atoms): 481 to 1,213 s each on 16 vCPUs (AMD EPYC, Intel Xeon).", "r²SCAN response to a field in VASP (again, by damped steps, as the Born charges had missed their sum rule) (97 atoms): 4,143 s on 16 vCPUs (AMD EPYC)."]}